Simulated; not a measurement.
{"formula": "BaMnSn2Se4", "space_group": "Cmcm", "property": "band gap and magnetic moments under pressure", "method": {"name": "r²SCAN+rVV10, from cells of slightly less and more volume with the shape and atoms relaxed, at 0 K", "program": "dft", "known_error": "In our tests of r²SCAN on nine mostly stiff crystals without moments, the gap's dE/d ln V was on average 1.0 eV from the measured one and its dE/dP 7 meV per GPa, though a soft crystal's error per GPa can be many times that, and those tests say nothing of a magnet's slopes."}, "notes": ["The slopes leave out spin–orbit coupling, which can change them.", "The remaining notes are on the crystal's structure and ground state.", "Without a U, the gap in r²SCAN+rVV10 of a compound with moments on an open d shell can be several times too narrow.", "r²SCAN+rVV10 can choose the wrong magnetic order, or give one to a crystal that really has none."], "values": {"gap_slope_with_pressure_meV_per_GPa": -88.9, "gap_slope_with_log_volume_eV": 4.21, "least_direct_gap_slope_with_log_volume_eV": 4.21, "log_moment_slope_with_log_volume": 0.11, "hydrostatic_bulk_modulus_GPa": 47.4}, "structure": {"cell": {"a": 4.265, "b": 14.354, "c": 14.79}, "sites": [["Ba", "4c", 0, 0.1113, 0.25], ["Mn", "4c", 0, 0.841, 0.25], ["Sn", "8f", 0, 0.3702, 0.0488], ["Se", "4a", 0, 0, 0], ["Se", "4c", 0, 0.4362, 0.25], ["Se", "8f", 0, 0.2718, 0.6214]], "relaxed_in": "r²SCAN+rVV10", "starting_structure": "a calculated one from the Alexandria database"}, "ground_state": {"method": "r²SCAN+rVV10", "program": "dft", "energy_above_hull_meV_per_atom": 85, "band_gap_eV": 0.63, "band_gap_with_spin_orbit_eV": 0.55, "magnetic_order": "antiferromagnetic"}, "notes_on_the_results": {"notes": ["With 2% less and more volume (steps of 0.02 in ln V), and the shape and atoms relaxed, in the same magnetic order, the pressure changes by +0.99 and −0.91 GPa, which is a bulk modulus of 47.4 GPa. Each 1% of volume changes a by 0.29%, b by 0.32% and c by 0.39%.", "The r²SCAN+rVV10 gap changes by −87 meV when squeezed and by +82 meV when stretched, so dE/d ln V is 4.21 eV and dE/dP is −88.9 meV per GPa.", "The gap stays direct, so the least direct gap has nearly the same slope.", "The integral of the spin density's size, which is 0.61 μB per atom, changes by −0.22% when squeezed and by +0.20% when stretched, so d ln m/d ln V is 0.11."]}, "run_times": {"this_property": ["r²SCAN+rVV10 relaxation in a fixed cell, 7 runs (32 atoms, 48 k-points, spin-polarised): from 34 s (1 step) to 4.1 min (4 steps) on 16 vCPUs, summing to 13 min.", "r²SCAN+rVV10 single point with band energies, 3 runs (32 atoms, 48 k-points, bands at 24 k-points, spin-polarised): 70 s to 2.5 min each on 16 vCPUs (Intel Xeon), summing to 5.3 min.", "Together these used 4.8 vCPU-hours."]}}